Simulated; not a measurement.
{"formula": "Cs2KLuF6", "space_group": "Fm-3m", "property": "relaxed structure and formation energy", "method": {"name": "r²SCAN", "program": "dft", "known_error": "On oxides and halides in our tests, it missed measured formation enthalpies by 0.07 eV per atom and volumes by 1% on average. Its competing phases and elements may have used any of our builds. Put on one zero, their energies agreed within 0.13 meV per atom in nine of ten, but about one magnetic run in fifty ended in another state."}, "notes": ["A learned potential took the relaxation's first steps, and DFT finished it. No distortion of lower symmetry was looked for, except any that an order of spins or orbitals brings, so the crystal may be unstable against one.", "The hull is built from a list of measured and predicted phases of these elements, in the same method. Most of those were relaxed by a learned potential and then loosely by DFT, which in a few left the potential's cell as it was.", "The formation energy is relative to bcc Cs, bcc K, hcp Lu (ferromagnetic in r²SCAN, unlike the real metal; the moments lower that metal by about 25 meV per Lu atom) and F₂ molecules.", "Our list of phases has no other structure of this formula, so none was compared.", "r²SCAN puts Lu's filled 4f levels above fluorine's 2p band, so a fluoride's gap can be too narrow in r²SCAN. In our tests two Lu fluorides' gaps lay 1.2 to 1.3 eV under those with Y in place of Lu, against 0.2 to 0.3 in HSE06.", "The gap of a halide in r²SCAN is typically 25 to 35% too narrow, by our tests."], "values": {"formation_energy_eV_per_atom": -3.587, "energy_above_hull_meV_per_atom": 0, "cohesive_energy_eV_per_atom": 4.77, "band_gap_eV": 6.33, "gap_is_direct": true, "least_direct_gap_eV": 6.33, "density_g_per_cm3": 4.8, "volume_Å3_per_atom": 20.53, "magnetic_order": "none", "dimensions_of_bonding": 3, "is_polar": false, "nearest_neighbours_Å": {"Lu–F": 2.13, "K–F": 2.55, "Cs–F": 3.32}, "neighbours": {"Cs": "12 F at 3.32 Å [CsF₁₂ cuboctahedron]", "K": "6 F at 2.55 Å [KF₆ octahedron]", "Lu": "6 F at 2.13 Å [LuF₆ octahedron]", "F": "1 Lu at 2.13 Å, 1 K at 2.55 Å and 4 Cs at 3.32 Å"}, "lowest_mixture_of_other_formulas": [{"formula": "Cs3LuF6", "space_group": "C2/c", "share_of_atoms": 0.667, "formation_energy_eV_per_atom": -3.558, "structure_is_by_analogy": true}, {"formula": "K2LuF5", "space_group": "Pnma", "share_of_atoms": 0.267, "formation_energy_eV_per_atom": -3.738, "structure_is_from": "the Materials Project"}, {"formula": "KF", "space_group": "Fm-3m", "share_of_atoms": 0.067, "formation_energy_eV_per_atom": -2.929, "structure_is_from": "the Materials Project"}], "energy_above_that_mixture_meV_per_atom": -22}, "structure": {"cell": {"a": 9.364}, "sites": [["Cs", "8c", 0.25, 0.25, 0.25], ["K", "4a", 0, 0, 0], ["Lu", "4b", 0.5, 0.5, 0.5], ["F", "24e", 0.2728, 0, 0]], "relaxed_in": "r²SCAN", "before_relaxation": {"source": "a guess, made by putting other elements into another crystal's structure, and relaxing or resizing it with learned potentials", "space_group": "Fm-3m", "cell": {"a": 9.323}, "sites": [["Cs", "8c", 0.25, 0.25, 0.25], ["K", "4a", 0, 0, 0], ["Lu", "4b", 0.5, 0.5, 0.5], ["F", "24e", 0.2721, 0, 0]]}}, "notes_on_the_results": {"notes": ["The relaxed crystal is itself among the listed phases, one built by analogy with a form of Cs₂KYF₆.", "No moments survive from a start with parallel spins.", "The band gap is direct, at Γ."]}, "run_times": {"relaxation_and_ground_state": ["The learned potential PET-MAD, first guess at the structure, which DFT may not use (10 atoms): 6 s on 4 vCPUs (Intel Xeon).", "r²SCAN single point, 2 runs (10 atoms): 10 s (6×6×6 k-mesh) and 13 s (4×4×4 k-mesh, spin-polarised) on 4 vCPUs (Intel Xeon).", "r²SCAN relaxation (10 atoms, 4×4×4 k-mesh, 5 steps): 13 s on 4 vCPUs (Intel Xeon).", "r²SCAN single point with band energies, 2 runs (10 atoms, 4×4×4 k-mesh): 8 s (bands at 2 k-points) and 12 s (bands at 32 k-points) on 4 vCPUs (Intel Xeon).", "Together these used 4.1 vCPU-minutes."]}}